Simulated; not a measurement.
{"formula": "Ti2AlC", "space_group": "P6_3/mmc", "property": "the optical frequencies, with the atoms that move in each", "method": {"name": "lattice dynamics at Γ, starting from the crystal as relaxed in r²SCAN+rVV10", "program": "our DFT code", "run_in": "r²SCAN+rVV10", "as_run": ["Our DFT code calculated the vibrations at Γ from displacements in r²SCAN+rVV10, for the relaxed crystal."], "in_general": "The harmonic frequencies at the zone centre of the primitive cell are calculated in the ground state's own method and magnetic order, for a metal or an insulator. They leave out the longitudinal shift, anharmonicity and the rest of the zone, so they can't show that a crystal is stable. Against 15 or more crystals' measurements, r²SCAN's and HSE06's highest frequency was typically 2 or 3% off, more if soft. Our DFT code gives the force constants, or VASP the forces on displaced atoms, from which our own scripts take them. The scripts impose the crystal's symmetry and the acoustic sum rule, and find the modes."}, "notes": ["Our DFT code calculated the vibrations at Γ from displacements in r²SCAN+rVV10, for the relaxed crystal."], "structure": {"cell": {"a": 3.05, "c": 13.691}, "sites": [["Ti", "4f", "1/3", "2/3", 0.5836], ["Al", "2c", "1/3", "2/3", 0.25], ["C", "2a", 0, 0, 0]], "relaxed_in": "r²SCAN+rVV10", "starting_structure": "a calculated one from the Materials Project"}, "values": {"lowest_optical_vibration_at_Γ_in_cm⁻¹": 100, "highest_vibration_at_Γ_without_the_longitudinal_shift_in_cm⁻¹": 655}, "notes_on_the_results": {"notes": ["Optical vibrations at Γ in cm⁻¹, each with the element that has the largest share of its kinetic energy: 100 (×2, 89% Ti), 154 (×2, 94% Al), 154 (90% Ti), 183 (×2, 80% Al), 261 (79% Al), 273 (×2, 94% Ti), 273 (×2, 100% Ti), 326 (80% Al), 371 (100% Ti), 407 (79% Ti), 602 (90% C), 608 (90% C), 655 (×2, 89% C), 655 (×2, 89% C).", "Each element's frequency in cm⁻¹, if one of its atoms moved in every primitive cell, all in step, with the other atoms held, as a root mean square over sites and directions: Ti 274, Al 217 and C 605. That leaves out the forces between an atom and its own copies, the nearest 3.0 Å away, so an atom that moved alone could be far faster. The root mean square of all the frequencies at Γ, with the three acoustic ones as zero, is 375 cm⁻¹."]}, "run_times": {"this_calculation": ["Our DFT code, r²SCAN+rVV10 finite-difference Γ-point phonons with their ground state (8 atoms, 1,024 k-points): 75 s on 16 vCPUs (AMD EPYC)."]}}